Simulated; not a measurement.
{"formula": "LiTa3O8", "space_group": "C2/c", "property": "large polarons", "method": {"name": "r²SCAN, by Fröhlich's model and Feynman's solution of it, from the band masses, the Born charges and the vibrations at Γ", "program": "dft", "known_error": "In our tests on six simple semiconductors and halides, the electrons' coupling lay within 20% of the value that follows from measurements in five (listed by Devreese, arXiv:cond-mat/0004497) and was half of it in CuCl (whose measured phonon we took from memory), and holes, edges of d or f bands and compounds of Pb, Bi or Po weren't tested."}, "notes": ["Spin–orbit coupling is left out. Where an edge is made of the levels of Ta, other than s levels, it can change that carrier's mass severalfold, and the other values change with the mass.", "Masses are in electron masses, at the polar phonons' energy from each band edge, and α is the Fröhlich coupling. The model leaves out short-range forces, which can trap a carrier whatever its α.", "Here k is in the reciprocal vectors of the cell that is given.", "The remaining notes are on the crystal's structure and ground state.", "In a wide-gap oxide of Ti, V, Nb, Ta, Mo or W, the gap in r²SCAN is typically 0 to 15% below the measured edge of absorption, by our tests."], "caution": "The crystal's structure or ground state is in some doubt; see the notes after the results.", "structure": {"cell": {"a": 9.429, "b": 11.564, "c": 5.044, "beta": 90.94}, "sites": [["Li", "4e", 0, 0.1572, 0.25], ["Ta", "4e", 0, 0.6692, 0.25], ["Ta", "8f", 0.2406, 0.0868, 0.7463], ["O", "8f", 0.1167, 0.197, 0.6048], ["O", "8f", 0.1165, 0.3219, 0.0754], ["O", "8f", 0.1325, 0.4366, 0.5818], ["O", "8f", 0.1461, 0.0491, 0.064]], "relaxed_in": "r²SCAN", "starting_structure": "a calculated one from the Materials Project"}, "values": {"electron_frohlich_coupling": 2.71, "electron_polaron_binding_meV": 234, "electron_polaron_mass_m_e": 2.5, "hole_frohlich_coupling": 3.75, "hole_polaron_binding_meV": 328, "hole_polaron_mass_m_e": 8.0, "mean_longitudinal_polar_phonon_meV": 83}, "ground_state": {"method": "r²SCAN", "program": "dft", "energy_above_hull_meV_per_atom": 0, "magnetic_order": "none"}, "notes_on_the_results": {"notes": ["ε∞ is 4.72 and ε₀ is 26.6, and 1/ε∞ − 1/ε₀, as a mean over directions, is 0.174. The longitudinal polar modes that screen most lie between 46 and 108 meV.", "Electrons, at a point near k = (0.08, 0, −0.29): the conductivity mass is 1.4, and α uses ⟨√m⟩² = 1.4. Summed over the polar modes, α is 2.71, and with a mean phonon of 83 meV the length √(ħ/2mω) is 5.7 Å. That is only a few atomic spacings, so the model's values are rough, and the carrier may well trap itself and hop. The polaron is bound by 234 meV, and its mass is 2.5.", "Holes, at Γ: the conductivity mass is 2.7, and α uses ⟨√m⟩² = 2.7. Summed over the polar modes, α is 3.75, and with a mean phonon of 83 meV the length √(ħ/2mω) is 4.1 Å. The polaron is bound by 328 meV, and its mass is 8.0. With the band's anisotropy, the coupling adds to the polaron's mass, to first order, as α = 4.75 would in a round band. By direction and band, the masses run from about 0.91 to 7.1 or more, so one mass stands for them only roughly. So heavy a carrier, with so short a length, may really be a small polaron, which this model doesn't describe. Many carriers would lie further from the edge than the band was followed, so the conductivity mass and the polaron's mass are rough. The band is no ellipsoid, and by a rough estimate its warping could change the polaron's mass by a tenth to a fifth. Another valley at a point near k = (0.55, 0, 0.08), 0.07 eV further from the gap, is left out.", "Each band within 0.12 eV of an edge is calculated out to 0.4 Å⁻¹ from it, and interpolated smoothly between the calculated directions. The conductivity mass is from the carriers' mean squared speed in those bands, by Boltzmann's weights. Their kT is set to two fifths of the phonons' energy, so that a parabolic band's current would be carried at that energy.", "For the coupling and the range of masses, a band is taken as a parabola in each direction, which understates α and the polaron's mass where it flattens further out. Where it doesn't reach the phonons' energy, the parabola is fitted where it comes nearest to that, and is rough. In the coupling, a split-off band counts by its Boltzmann factor at 300 K, or is left out if it's over 0.04 eV away and flat in some direction. A polaron's mass is the conductivity mass times the factor that Feynman's whole solution gives for the ellipsoid that best fits its band.", "The remaining notes are on the crystal's structure and ground state.", "Learned potentials relaxed some other structures of this formula and put them higher, and DFT didn't calculate them, so one may still be lower."]}, "run_times": {"this_property": ["r²SCAN DFPT Γ-point phonons, permittivity and Born charges with their ground state (24 atoms, 36 k-points, 288-point k-mesh for the field's response in a reduced basis): 26 min on 16 vCPUs (Intel Xeon).", "r²SCAN single point with band energies, 2 runs (24 atoms, 36 k-points): 9 s (bands at 105 k-points) and 13 s (bands at 196 k-points) on 16 vCPUs (AMD EPYC).", "r²SCAN single point with band energies, 4 runs (24 atoms, 36 k-points): from 16 s (bands at 10 k-points) to 2.1 min (bands at 169 k-points) on 4 vCPUs (Intel Xeon), summing to 3.0 min.", "Together these used 7.3 vCPU-hours."]}}